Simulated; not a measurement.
{"formula": "HfRhCuSn", "space_group": "F-43m", "property": "orbital make-up of the electronic states", "method": {"name": "r²SCAN, with Löwdin's projections of the states", "program": "our DFT code", "known_error": "In our tests on 61 crystals, our DFT code and VASP agreed within 0.05 eV on a centre and 1 point on a share nine times in ten, but another choice of orbitals often changes a share by 10 to 60% of itself, and typically moves a centre by 0.1 eV, or by 0.3 for an early metal's d and 0.7 for a metal's p."}, "notes": ["Our DFT code projects the states on free atoms' orbitals, made orthogonal by Löwdin's method, and our own script averages over energy, so counts and shares are approximate.", "A shell's centre is the mean energy of the middle 80% of its filled states, over all its element's atoms, and its marks are the means around their 10% and 90% points. Its count includes its share of the bonds, so a formally empty shell has one too.", "Energies are from the Fermi level, and states are counted down to −12 eV, or −17 for Hf 5d, Sn 5s and Sn 5p. A shell may have gaps between its marks, so its centre is a mean and needn't be a level. Weight in a distant band can pull a mark far out, and the centre too.", "Densities of states are of both spins, and are converged to about 5%, except beside narrow peaks and in dips. Those at the Fermi level are averaged over about 0.1 eV, so beside a steep edge they take in its tail.", "The rest of the states lies in shells that aren't named, such as most elements' outer s, or in no orbital, as between the atoms. Most metals' empty p shells aren't projected on, so their neighbours' counts and shares take in part of that weight.", "These states are calculated without spin–orbit coupling, which would split Hf 5d and Sn 5p."], "structure": {"cell": {"a": 6.412}, "sites": [["Hf", "4a", 0, 0, 0], ["Rh", "4c", 0.25, 0.25, 0.25], ["Cu", "4d", 0.75, 0.75, 0.75], ["Sn", "4b", 0.5, 0.5, 0.5]], "relaxed_in": "r²SCAN", "starting_structure": "a calculated one from the Open Quantum Materials Database"}, "values": {"filled_shells": {"Hf 5d": {"electrons_per_atom": 3.2, "centre_eV": -2.86, "lower_mark_eV": -6.4, "upper_mark_eV": -0.4}, "Rh 4d": {"electrons_per_atom": 8.4, "centre_eV": -2.91, "lower_mark_eV": -4.8, "upper_mark_eV": -1.3}, "Cu 3d": {"electrons_per_atom": 9.7, "centre_eV": -3.56, "lower_mark_eV": -4.4, "upper_mark_eV": -2.3}, "Sn 5s": {"electrons_per_atom": 1.3, "centre_eV": -8.81, "lower_mark_eV": -10.0, "upper_mark_eV": -4.0}, "Sn 5p": {"electrons_per_atom": 3.1, "centre_eV": -3.94, "lower_mark_eV": -6.3, "upper_mark_eV": -0.8}}, "states_at_the_fermi_level_per_eV_per_atom": 0.24, "mean_states_per_eV_per_atom_in_ranges_from_the_fermi_level": {"−1.5 to 0 eV": 0.58, "−0.3 to 0 eV": 0.39, "0 to 0.3 eV": 0.18, "0 to 1.5 eV": 0.3}, "shares_at_the_fermi_level_percent": {"Hf 5d": 43, "Rh 4d": 28, "Sn 5p": 11, "Cu 3d": 8, "Sn 5s": 1, "the rest": 10}, "states_at_the_fermi_level_per_eV_per_atom_of_its_element": {"Hf 5d": 0.42, "Rh 4d": 0.27, "Cu 3d": 0.079, "Sn 5s": 0.007, "Sn 5p": 0.1}}, "ground_state": {"method": "r²SCAN", "program": "our DFT code", "energy_above_hull_meV_per_atom": 53, "magnetic_order": "none"}, "notes_on_the_results": {"notes": ["Within 1.5 eV of the Fermi level the density of states, per eV and atom and averaged over about 0.1 eV, is highest (0.75) at −1.45 eV. It stays above half of that from −1.73 to −0.12 eV, which reaches beyond those 1.5 eV. Within 1.5 eV of the Fermi level it is lowest (0.17) at +0.15 eV."]}, "run_times": {"this_property": ["Our DFT code, r²SCAN single point with density of states (4 atoms, 10×10×10 k-mesh, 18×18×18 k-mesh for the density of states): 23 s on 4 vCPUs (AMD EPYC)."]}}